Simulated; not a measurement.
{"material": "amorphous Ge₂₀In₈Se₇₂", "nominal_atomic_percent": {"Ge": 20.0, "In": 8.0, "Se": 72.0}, "how_its_cells_were_made": "A learned potential (a NEP) cooled 6 melts of about 100 atoms (starting temperature 1200 K) at 0.7 K/ps, under 0.3 GPa, and another, PET-MAD, annealed them. VASP, in r²SCAN+rVV10 without spin, then relaxed each glass's atoms and volume at 0 K. The melts were cooled under a load, which was chosen to bring six trial glasses near their measured densities. So fast a quench leaves more disorder than a real glass has, and the composition may really crystallise or unmix.", "cell": "Number 4 of 6. One cell's values scatter about the glass's.", "atoms_in_the_cell": {"Ge": 20, "In": 8, "Se": 72}, "structure": {"method": "A learned potential's quench, last relaxed in r²SCAN+rVV10 by our DFT code.", "cubic_cell_side_angstrom": 14.439, "positions_angstrom": {"Ge": [[8.75, 1.86, 8.17], [11.41, 4.3, 8.33], [1.51, 7.84, 5.5], [5.72, 5.31, 8.65], [2.1, 11.09, 4.2], [2.69, 13.3, 1.47], [13.94, 1.16, 2.61], [9.82, 9.69, 7.96], [8.32, 11.33, 5.9], [1.59, 13.96, 9.35], [13.75, 5.47, 10.64], [8.7, 12.94, 13.1], [9.93, 5.97, 1.81], [0.81, 0.01, 5.8], [11.36, 2.71, 1.92], [7.03, 8.01, 1.33], [4.89, 5.75, 3.27], [3.52, 1.68, 13.67], [13.6, 12.58, 11.56], [13.15, 7.78, 8.12]], "In": [[6.14, 14.05, 0.2], [2.77, 5.35, 9.85], [6.44, 3.06, 5.34], [4.05, 2.31, 2.89], [6.27, 7.38, 11.91], [9.11, 10.97, 1.21], [13.26, 11.99, 8.02], [5.51, 2.5, 10.87]], "Se": [[3.88, 14.06, 10.14], [9.19, 4.81, 14.31], [11.66, 4.37, 10.68], [0.37, 10.29, 13.99], [6.16, 12.25, 5.41], [4.39, 7.21, 8.82], [10.9, 0.94, 8.67], [14.21, 10.58, 4.43], [1.47, 1.21, 7.71], [12.09, 9.69, 7.06], [6.76, 4.91, 10.84], [7.07, 5.48, 6.5], [6.28, 13.81, 7.18], [8.23, 6.96, 3.11], [8.14, 7.63, 13.71], [14.21, 8.03, 13.79], [13.24, 7.84, 10.47], [12.09, 2.33, 7.21], [12.71, 12.94, 13.72], [3.37, 9.31, 5.18], [6.31, 3.86, 2.76], [4.74, 14.15, 2.46], [8.66, 13.69, 0.99], [9.0, 4.21, 8.43], [4.03, 2.26, 5.42], [1.32, 11.73, 8.64], [11.97, 6.12, 6.88], [9.43, 2.55, 0.61], [4.5, 9.15, 12.57], [2.73, 13.11, 5.27], [14.36, 8.31, 3.82], [11.67, 0.54, 13.23], [6.42, 12.69, 12.5], [0.42, 13.46, 2.14], [0.7, 2.01, 4.45], [11.06, 4.58, 3.36], [2.94, 13.76, 13.6], [2.92, 11.0, 1.95], [10.78, 10.74, 3.16], [13.13, 13.43, 5.85], [11.12, 8.01, 1.32], [0.87, 10.92, 11.75], [7.29, 8.16, 9.56], [8.32, 1.37, 5.88], [6.72, 10.26, 1.88], [5.88, 2.1, 13.72], [2.01, 5.53, 5.57], [2.96, 2.37, 11.52], [2.51, 5.28, 3.3], [0.97, 8.35, 7.74], [9.64, 8.4, 9.92], [9.76, 0.21, 11.84], [7.25, 0.86, 9.73], [9.9, 12.44, 4.49], [3.97, 9.96, 10.47], [8.91, 11.88, 8.18], [11.67, 0.73, 3.19], [8.6, 8.97, 6.06], [13.56, 2.82, 0.96], [4.81, 7.13, 1.36], [5.46, 6.87, 5.31], [0.02, 0.28, 10.93], [0.44, 4.93, 12.65], [0.53, 4.63, 8.83], [11.89, 7.84, 13.55], [2.47, 2.88, 0.94], [6.04, 10.58, 9.44], [2.36, 6.23, 12.24], [9.75, 10.86, 13.14], [11.81, 12.03, 10.12], [4.28, 3.46, 8.53], [4.65, 12.54, 8.48]]}}, "density": {"method": "The volume that VASP's r²SCAN+rVV10 gave after the learned potential's quench.", "known_error": "It was about 4% under the measured density in 32 chalcogenide glasses and films.", "g_per_cm3": 4.44}, "thermal_conductivity": {"method": "Calculated by the harmonic theory of Allen and Feldman, in r²SCAN+rVV10 without spin, by our plane-wave PAW DFT code. That relaxed the cell's atoms again at its volume, to 0.003 eV/Å, and found its force constants by perturbation theory, at 300 eV and Γ. They were interpolated to 4×4×4 wavevectors, with the long-ranged forces of the Born charges. A mode's diffusivity sums its couplings to the others by the heat flux, and we gave that sum's delta function a Gaussian's standard deviation of 0.39 meV, which is four spacings of the lower half of the modes. The modes have Bose–Einstein statistics, and the structure is frozen at every temperature. Anharmonicity, the long free paths of sound waves, any electrons' heat and a film's interfaces are left out.", "known_error": "It usually reads low, and it failed its check on changes. For about 35 chalcogenide glasses and films at room temperature, it gave a median of about 0.75 of the measured value, and 0.6 to 1.15 for eight in ten. Most bulk selenides read about 0.7, as did Ge₂Sb₂Te₅, the best-measured film, while one laboratory's films and two Te-rich glasses mostly read high. It followed the changes among bulk Ge–Ga–Se glasses, but among like tellurides it did worse than assuming none. Other temperatures are unchecked, and many such glasses soften or crystallise below 600 K.", "at_300_k_w_per_m_k": 0.145, "along_x_y_and_z_at_300_k_w_per_m_k": [0.158, 0.145, 0.133], "by_temperature_w_per_m_k": {"100 K": 0.13, "150 K": 0.139, "200 K": 0.142, "250 K": 0.144, "300 K": 0.145, "400 K": 0.147, "500 K": 0.147, "600 K": 0.147}}, "dielectric_response": {"method": "Perturbation theory in r²SCAN+rVV10 by our DFT code, on one shifted k-point, with the ions' part from the harmonic modes at Γ. One soft mode can dominate that part in a cell.", "known_error": "These weren't checked against measurements, and defect levels in a quenched cell's gap can inflate them. In 99 chalcogenide cells the electronic constant was a median 6% above that of a method in VASP, and the static one 9%.", "electronic_dielectric_constant": 6.81, "static_dielectric_constant": 11.0, "mean_born_charges_e": {"Ge": 2.44, "In": 2.77, "Se": -0.98}}, "run_times": ["r²SCAN+rVV10 relaxation, perturbation theory with a field and Allen–Feldman sums in our DFT code (100 atoms): 1,033 s on 16 vCPUs (AMD EPYC)."]}